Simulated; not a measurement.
{"material": "amorphous Ga₇₅Zn₂₅ oxide", "family": "amorphous oxide semiconductors", "design": {"base": "Ga", "second": "Zn", "second_percent": 25, "third": null, "third_percent": 0, "fourth": null, "fourth_percent": 0}, "nominal_atomic_percent": {"Ga": 31.58, "O": 57.89, "Zn": 10.53}, "method": "One cell of this glass, which learned potentials quenched from the melt and DFT then relaxed. One cell's values scatter about the glass's. Springs kept the hot anions from pairing. So fast a quench leaves more disorder than a real glass has, and the composition may really crystallise or unmix. VASP then calculated the cells in r²SCAN+rVV10 at one k-point, without spin. A cell counts as relaxed if no force is over 0.15 eV/Å. A learned potential proposes how the ions follow a strain or a field, and directions in which it slides are pinned. That can leave one cell's modulus a fifth too high. The moduli are Voigt's averages, an upper bound. Neighbours are counted within 1.32 times the cation's usual distance to its three nearest anions, and their means are over the cations. The mean bond length averages each kind of bond's median. The formation energy is from the elements' crystals and molecules, whose runs had their own cutoff and k-meshes, with no correction. The electrons' responses are plain r²SCAN's. The spectrum is of independent electrons on a finer mesh, with the empty bands raised by HSE06's shift. Tauc's line is fitted where α is 30,000 to 200,000 per cm, and no gap is given where it ends well below the cells' lowest transitions. The index is at 633 nm, from ε∞ in a finite field, with that spectrum's dispersion.", "check_against_measurements": {"summary": "Against measurements on dense films and bulk glasses of oxides and oxynitrides, this method's mean error, and its root-mean-square error in a change, were: density 1% low and 5% (45 cases); Young's modulus 18% low and 21% (29 cases); index 1% high and 3% (34 cases); dielectric constant κ 3% low and 37% (76 cases); Tauc gap 13% low and 23% (31 cases, and 1 with no value). Over amorphous materials of all sorts, they were 1% high and 2% for 50 bond lengths, and 1% high and 13% for 53 coordination numbers. No formation energy or thermal conductivity was compared.", "properties": {"density": {"bar": "met", "least_change_taken_as_resolved": "12%"}, "Young's modulus": {"bar": "missed, with an error in a change of 21% (23% among films), against a bar of 11% and 64% for predicting no change", "least_change_taken_as_resolved": "26%"}, "refractive index": {"bar": "missed, with an error in a change of 4.1% among films, against a bar of 3.5% and 19% for predicting no change", "least_change_taken_as_resolved": "7%"}, "dielectric constant κ": {"bar": "missed, with an error in a change of 37% (45% among films), against a bar of 15% and 90% for predicting no change", "least_change_taken_as_resolved": "57%"}, "mean bond length": {"bar": "missed, with an error in a change of 2.7% among films, against a bar of 2% and 22% for predicting no change", "least_change_taken_as_resolved": "4%"}, "mean coordination number": {"bar": "missed, with an error in a change of 13% (15% among films), against a bar of 10% and 69% for predicting no change", "least_change_taken_as_resolved": "17%"}}}, "atoms_in_the_cell": {"Ga": 32, "O": 59, "Zn": 11}, "density_g_per_cm3": 5.305, "youngs_modulus_gpa": 109.151, "mean_coordination": 4.512, "mean_bond_length_angstrom": 1.915, "formation_energy_ev_per_atom": -1.914, "static_dielectric_constant": 11.569, "refractive_index": 1.916, "bulk_modulus_gpa": 113.532, "shear_modulus_gpa": 40.735, "electronic_dielectric_constant": 3.553, "hse06_gap_between_levels_at_gamma_ev": 3.224, "failures": [], "structure_from_the_learned_potential": {"cubic_cell_side_angstrom": 10.696, "positions_angstrom": {"Ga": [[4.434, 5.285, 5.894], [2.449, 9.149, 0.174], [1.704, 10.306, 4.695], [8.384, 2.355, 1.468], [7.614, 9.332, 8.843], [6.561, 5.204, 0.887], [9.762, 10.212, 6.505], [4.283, 6.812, 9.475], [3.912, 4.235, 2.878], [6.832, 0.603, 6.423], [1.881, 0.855, 7.633], [1.237, 2.526, 4.268], [4.687, 9.247, 4.095], [6.182, 6.344, 3.787], [1.239, 6.74, 8.404], [2.584, 3.998, 8.117], [10.345, 8.135, 10.311], [8.841, 5.618, 4.265], [0.409, 0.639, 1.868], [3.586, 1.287, 2.634], [0.688, 8.333, 2.503], [10.482, 4.274, 6.718], [5.501, 3.983, 8.934], [3.814, 7.156, 1.852], [8.074, 3.107, 7.629], [4.576, 9.827, 8.567], [7.962, 8.943, 4.302], [9.497, 5.431, 1.204], [6.295, 1.199, 9.791], [1.97, 7.453, 5.424], [9.116, 2.058, 4.6], [6.507, 3.159, 4.487]], "O": [[6.278, 9.29, 5.004], [8.041, 4.072, 0.952], [2.417, 2.533, 6.917], [9.188, 10.249, 8.216], [9.241, 8.701, 5.604], [8.738, 9.1, 10.392], [4.145, 7.895, 0.213], [1.392, 8.146, 9.698], [1.241, 5.06, 7.428], [4.938, 7.679, 3.205], [0.926, 1.112, 9.14], [2.159, 1.223, 1.5], [2.94, 5.978, 5.212], [7.912, 7.173, 3.624], [5.351, 5.5, 2.217], [0.515, 9.849, 0.658], [3.0, 9.033, 4.928], [4.78, 3.987, 4.6], [10.032, 6.799, 8.932], [9.916, 1.646, 0.635], [4.342, 4.445, 7.55], [2.229, 3.325, 9.814], [9.985, 5.027, 2.963], [7.628, 7.639, 8.006], [7.951, 3.114, 5.778], [6.304, 9.88, 7.411], [7.128, 1.613, 8.097], [5.372, 5.397, 10.135], [7.257, 4.76, 3.842], [8.522, 0.534, 5.542], [7.898, 6.489, 0.51], [0.084, 4.669, 0.169], [4.784, 10.607, 2.856], [3.38, 10.427, 9.964], [5.716, 1.606, 5.367], [2.437, 8.479, 1.931], [0.964, 7.787, 6.896], [10.518, 1.768, 3.298], [7.08, 1.319, 0.727], [0.8, 0.095, 6.243], [7.729, 2.084, 3.259], [0.829, 7.205, 3.963], [4.595, 2.703, 2.188], [2.71, 5.862, 9.259], [9.464, 5.639, 5.984], [9.796, 3.33, 8.156], [3.586, 0.166, 7.31], [2.162, 3.83, 3.521], [7.978, 9.715, 2.638], [4.923, 2.392, 9.605], [7.221, 4.478, 8.497], [5.837, 6.424, 5.636], [6.096, 10.061, 9.807], [10.608, 2.973, 5.44], [10.212, 7.379, 1.365], [2.627, 1.212, 4.351], [2.802, 5.584, 1.881], [4.532, 7.985, 8.099], [0.512, 9.98, 3.341]], "Zn": [[1.212, 5.452, 3.297], [3.973, 1.752, 6.065], [10.086, 0.138, 9.889], [9.521, 7.339, 6.972], [6.6, 0.349, 2.34], [8.109, 6.131, 9.132], [2.838, 1.561, 10.316], [0.133, 2.956, 9.849], [1.993, 4.949, 0.23], [6.087, 7.977, 6.747], [8.172, 8.274, 1.402]]}}, "structure_relaxed_by_dft": {"cubic_cell_side_angstrom": 10.682, "positions_angstrom": {"Ga": [[4.423, 5.296, 5.884], [2.455, 9.148, 0.196], [1.707, 10.309, 4.691], [8.37, 2.335, 1.453], [7.602, 9.292, 8.852], [6.548, 5.184, 0.905], [9.758, 10.214, 6.51], [4.271, 6.779, 9.486], [3.898, 4.26, 2.87], [6.752, 0.445, 6.26], [1.888, 0.85, 7.64], [1.236, 2.536, 4.276], [4.689, 9.297, 4.095], [6.189, 6.365, 3.775], [1.238, 6.734, 8.399], [2.574, 4.008, 8.111], [10.335, 8.105, 10.314], [8.834, 5.626, 4.27], [0.414, 0.648, 1.863], [3.593, 1.322, 2.624], [0.686, 8.338, 2.5], [10.44, 4.263, 6.727], [5.488, 3.951, 8.924], [3.836, 7.169, 1.876], [8.037, 3.029, 7.59], [4.554, 9.783, 8.545], [8.007, 8.994, 4.286], [9.489, 5.41, 1.219], [6.284, 1.163, 9.729], [1.964, 7.47, 5.425], [9.101, 2.06, 4.578], [6.495, 3.159, 4.45]], "O": [[6.321, 9.488, 4.953], [8.028, 4.057, 0.945], [2.415, 2.534, 6.919], [9.168, 10.222, 8.218], [9.229, 8.687, 5.628], [8.734, 9.082, 10.396], [4.148, 7.893, 0.222], [1.404, 8.127, 9.703], [1.231, 5.065, 7.399], [4.982, 7.733, 3.215], [0.914, 1.092, 9.143], [2.167, 1.22, 1.483], [2.948, 6.002, 5.16], [7.917, 7.208, 3.634], [5.314, 5.543, 2.211], [0.521, 9.809, 0.686], [3.015, 9.041, 4.935], [4.781, 4.01, 4.584], [10.023, 6.76, 8.938], [9.903, 1.622, 0.625], [4.34, 4.46, 7.541], [2.226, 3.317, 9.806], [9.984, 5.011, 2.981], [7.622, 7.578, 8.045], [7.94, 3.132, 5.736], [6.28, 9.779, 7.403], [7.062, 1.538, 8.013], [5.361, 5.365, 10.134], [7.247, 4.775, 3.797], [8.519, 0.516, 5.502], [7.878, 6.477, 0.536], [0.081, 4.638, 0.175], [4.768, 10.605, 2.797], [3.372, 10.415, 9.935], [5.681, 1.615, 5.322], [2.456, 8.491, 1.968], [0.966, 7.812, 6.906], [10.504, 1.798, 3.273], [7.069, 1.308, 0.684], [0.807, 0.11, 6.241], [7.699, 2.073, 3.235], [0.801, 7.224, 3.981], [4.604, 2.739, 2.156], [2.695, 5.834, 9.262], [9.428, 5.642, 6.004], [9.759, 3.288, 8.152], [3.595, 0.161, 7.285], [2.161, 3.835, 3.514], [8.023, 9.738, 2.605], [4.886, 2.356, 9.587], [7.217, 4.42, 8.489], [5.834, 6.448, 5.626], [6.071, 10.007, 9.802], [10.592, 2.955, 5.455], [10.208, 7.341, 1.375], [2.64, 1.228, 4.344], [2.777, 5.611, 1.888], [4.482, 7.93, 8.083], [0.495, 9.987, 3.351]], "Zn": [[1.216, 5.471, 3.311], [3.966, 1.771, 6.06], [10.058, 0.121, 9.889], [9.492, 7.335, 6.999], [6.593, 0.328, 2.293], [8.118, 6.049, 9.143], [2.88, 1.574, 10.305], [0.137, 2.928, 9.833], [1.982, 4.934, 0.251], [6.082, 7.902, 6.808], [8.17, 8.248, 1.424]]}}, "run_times": ["melt and quench on the learned potential PET-MAD-S 1.6 (with VASP's single points, to correct its pressure), 6 runs (100 to 102 atoms): 2,151 to 4,289 s each on 16 vCPUs (AMD EPYC, Intel Xeon).", "r²SCAN+rVV10 relaxation in VASP, 6 runs (100 to 102 atoms): 548 to 3,195 s each on 16 vCPUs (AMD EPYC, Intel Xeon).", "r²SCAN response to a field in VASP, 4 runs (100 to 102 atoms): 1,800 to 3,352 s each on 16 vCPUs (AMD EPYC, Intel Xeon).", "r²SCAN+rVV10 force constants in VASP, 4 runs (100 to 102 atoms): 1,301 to 2,912 s each on 16 vCPUs (AMD EPYC).", "r²SCAN+rVV10 elastic constants in VASP, 6 runs (100 to 102 atoms): 1,934 to 4,534 s each on 16 vCPUs (AMD EPYC).", "HSE06 levels in VASP, 4 runs (100 to 102 atoms): 362 to 382 s each on 16 vCPUs (AMD EPYC, Intel Xeon).", "r²SCAN optical spectrum in VASP, 4 runs (100 to 102 atoms): 2,249 to 2,847 s each on 16 vCPUs (AMD EPYC, Intel Xeon)."]}